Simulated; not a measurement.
{"formula": "La6AgAl2", "space_group": "Immm", "property": "Bader charges", "method": {"name": "r²SCAN, with Bader's analysis of the density", "program": "our DFT code", "known_error": "In our tests on over 100 crystals, our DFT code's and VASP's mean charges of an element differed by 0.01 e in the median, and by about 0.3 e at most, in perchlorates, where our DFT code's match a calculation with all the electrons."}, "notes": ["Sites are numbered by element in the order of the structure's list, and are given only where an element's atoms differ by 0.05 e or more.", "A Bader charge is not an oxidation state: in a salt it's usually smaller, and in an alloy it also counts how the atoms share the space.", "Our own script averages the atoms' charges, and gives any maximum of the density on a bond between two like atoms of a non-metal or metalloid to those atoms.", "Electrons between the atoms, as in an electride, count as an atom's unless the density has a maximum there."], "structure": {"cell": {"a": 10.13, "b": 10.536, "c": 10.84}, "sites": [["La", "8l", 0, 0.2891, 0.3275], ["La", "8m", 0.1937, 0, 0.2578], ["La", "8n", 0.1724, 0.265, 0], ["Ag", "2a", 0, 0, 0], ["Ag", "2c", 0.5, 0.5, 0], ["Al", "4e", 0.3635, 0, 0], ["Al", "4j", 0.5, 0, 0.379]], "relaxed_in": "r²SCAN", "starting_structure": "a calculated one from the Alexandria database"}, "values": {"mean_charges_e": {"La": 0.73, "Ag": -1.7, "Al": -1.35}, "charges_of_unlike_sites_e": {"La1": 0.75, "La2": 0.67, "La3": 0.79, "Ag1": -1.56, "Ag2": -1.84, "Al1": -1.3, "Al2": -1.4}, "mean_basin_volumes_Å3": {"La": 31.7, "Ag": 38.0, "Al": 30.7}}, "ground_state": {"method": "r²SCAN", "program": "our DFT code", "energy_above_hull_meV_per_atom": 79, "magnetic_order": "none"}, "run_times": {"this_property": ["Our DFT code, r²SCAN single point with Bader charges (18 atoms, 192 k-points): 24 s on 16 vCPUs (AMD EPYC)."]}}